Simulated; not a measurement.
{"formula": "Sc3RuGa3Si2", "space_group": "P-62m", "property": "relaxed structure and formation energy", "method": {"name": "r²SCAN", "program": "dft", "known_error": "On alloys and other crystals with few anions or none in our tests, it missed measured formation enthalpies by 0.05 eV per atom and volumes by 1.5% on average. Its competing phases and elements may have used any of our builds. Put on one zero, their energies agreed within 0.13 meV per atom in nine of ten, but about one magnetic run in fifty ended in another state."}, "notes": ["A learned potential took the relaxation's first steps, and DFT finished it. No distortion of lower symmetry was looked for, except any that an order of spins or orbitals brings, so the crystal may be unstable against one.", "The hull is built from a list of measured and predicted phases of these elements, in the same method. Most of those were relaxed by a learned potential and then loosely by DFT, which in a few left the potential's cell as it was.", "In our tests the cohesive energies of 22 transition metals missed by 0.4 eV per atom on average, and a compound carries its elements' errors in proportion.", "The states at the Fermi level are averaged over about 0.1 eV.", "Our list of phases has no other structure of this formula, so none was compared."], "values": {"formation_energy_eV_per_atom": -0.737, "energy_above_hull_meV_per_atom": 36, "cohesive_energy_eV_per_atom": 4.76, "band_gap_eV": 0.0, "states_at_fermi_level_per_eV_per_atom": 0.23, "unenhanced_sommerfeld_coefficient_mJ_per_K2_per_mol_of_atoms": 0.55, "density_g_per_cm3": 5.48, "volume_Å3_per_atom": 16.89, "magnetic_order": "none", "dimensions_of_bonding": 3, "is_polar": false, "nearest_neighbours_Å": {"Ga–Si": 2.54, "Ru–Ga": 2.58, "Sc–Ru": 2.76}, "neighbours": {"Sc": "1 Ru at 2.76 Å, 4 Si at 2.83 Å, 6 Ga (2 at 3.01 and 4 at 3.15 Å) and 4 Sc at 3.40 Å", "Ru": "6 Ga at 2.58 Å and 3 Sc at 2.76 Å", "Ga": "2 Si at 2.54 Å, 2 Ru at 2.58 Å, 2 Ga at 2.75 Å and 6 Sc (2 at 3.01 and 4 at 3.15 Å)", "Si": "3 Ga at 2.54 Å and 6 Sc at 2.83 Å"}, "shortest_distances_of_other_pairs_Å": {"Si–Si": 3.79}, "lowest_mixture_of_other_formulas": [{"formula": "ScGa2", "space_group": "Imma", "share_of_atoms": 0.5, "formation_energy_eV_per_atom": -0.624, "structure_is_from": "the Materials Project"}, {"formula": "Sc2Ru3Si4", "space_group": "C2/c", "share_of_atoms": 0.25, "formation_energy_eV_per_atom": -0.931}, {"formula": "Sc3RuSi3", "space_group": "Pnma", "share_of_atoms": 0.194, "formation_energy_eV_per_atom": -0.921, "structure_is_from": "the Materials Project"}, {"formula": "ScSi", "space_group": "Cmcm", "share_of_atoms": 0.056, "formation_energy_eV_per_atom": -0.87, "structure_is_from": "the Materials Project"}], "energy_above_that_mixture_meV_per_atom": 36}, "structure": {"cell": {"a": 6.565, "c": 4.072}, "sites": [["Sc", "3f", 0.421, 0, 0], ["Ru", "1a", 0, 0, 0], ["Ga", "3g", 0.7582, 0, 0.5], ["Si", "2d", "1/3", "2/3", 0.5]], "relaxed_in": "r²SCAN", "before_relaxation": {"source": "a calculated one from the Alexandria database", "space_group": "P-62m", "cell": {"a": 6.62, "c": 4.065}, "sites": [["Sc", "3f", 0.4205, 0, 0], ["Ru", "1a", 0, 0, 0], ["Ga", "3g", 0.7564, 0, 0.5], ["Si", "2d", "1/3", "2/3", 0.5]]}}, "notes_on_the_results": {"notes": ["The formation energy is relative to hcp Sc (ferromagnetic in r²SCAN, unlike the real metal; the moments lower that metal by about 40 meV per Sc atom), hcp Ru, α-Ga and diamond Si.", "No lower state came from starting with parallel spins.", "Its electrons could fill whole bands, but these overlap the next by at least 0.81 eV."]}, "run_times": {"relaxation_and_ground_state": ["The learned potential PET-MAD, first guess at the structure, which DFT may not use (9 atoms): 14 s on 4 vCPUs (AMD EPYC).", "r²SCAN single point, 5 runs (9 atoms): from 7 s (243 k-points, light settings) to 19 s (243 k-points, spin-polarised, light settings) on 4 vCPUs (Intel Xeon), summing to 69 s.", "r²SCAN relaxation (9 atoms, 324 k-points, 5 steps): 21 s on 4 vCPUs (Intel Xeon).", "r²SCAN single point with band energies (9 atoms, 360 k-points, bands at 134 k-points): 36 s on 4 vCPUs (Intel Xeon).", "Together these used 9.3 vCPU-minutes."]}}